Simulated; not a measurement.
{"formula": "Al0.5Tb0.5B2", "space_group": "P6/mmm", "property": "random alloy", "of": {"alloy": "Al1-xTbxB2", "x": 0.5}, "method": {"name": "r²SCAN on a special quasirandom cell of 60 atoms, at 0 K and without the entropy of mixing", "program": "Our DFT code, and icet 4.0 for the arrangement", "known_error": "We have no test on such alloys, and in our tests on eight alloys of two metals, the mixing energy missed the measured or fitted one by 17 meV per atom on average, and by 48 in Cu–Au."}, "notes": ["Holding 4f in the core leaves false steps in volume: in our tests on insulators it was about 2% too large with Pr or Nd and 1 to 2% too small with Dy to Tm, against about 0.5% too large with La, Y or Lu. So the end members' difference in size, and the mixing energy that comes from it, can be far off where that difference is small.", "The distances are means over each shared site's 12 nearest atoms in the structure that is given, and leave out any bond that the cell has formed since.", "Tb is calculated as trivalent, with its 4f electrons held in the core, so their moment and levels are left out. Its PAW file is pslibrary's, regenerated with an added f projector that was set by agreement with VASP.", "Holding 4f in the core leaves false steps in formation energy from one lanthanide to the next. Gd's and Lu's, with 4f in the valence, are 0.15 and 0.2 too weak on that scale. The steps are smaller in alloys. A frozen 4f shell overstates the lanthanides' contraction."], "caution": "Some of these results are doubtful; see the notes after them.", "structure": {"cell": {"a": 3.111, "c": 3.933}, "sites": [[{"Al": 0.5, "Tb": 0.5}, "1a", 0, 0, 0], ["B", "2d", "1/3", "2/3", 0.5]], "relaxed_in": "r²SCAN", "starting_structure": "one between the relaxed AlB2 and TbB2, both begun in the structure of AlB2, which is a calculated one from the Materials Project"}, "values": {"mixing_energy_meV_per_atom": 52.0, "interaction_parameter_eV_per_shared_site": 0.624, "formation_energy_eV_per_atom": -0.278, "density_g_per_cm3": 5.77, "volume_Å3_per_atom": 10.98, "volume_above_vegards_law_percent": 7.2, "mean_lengths_of_the_given_structures_bonds_Å": {"Al–B": 2.7, "Tb–B": 2.67}}, "ground_state": {"method": "r²SCAN", "program": "our DFT code", "energy_above_hull_meV_per_atom": 287}, "notes_on_the_results": {"notes": ["The cell didn't keep the structure that is given, since its atoms moved up to 1.0 Å from their sites, so its values are those of a distorted form.", "Among measured and predicted phases the hull is of TbB4 (P4/mbm) and Al, and lies 235 meV per atom below the end members in this structure, from which the mixing energy is taken.", "The mixing energy takes the end members on the cell's own k-points, and would be 52.2 meV per atom with them on their usual meshes. In our tests on small cells of metals, the k-points left errors of up to 4 meV per atom in the mixing energy.", "Neither end member was found to have moments outside the 4f shells of Tb, which are held in the core, and the cell was calculated without spin.", "The structure is the supercell's average, in AlB2's symmetry, and the atoms lie up to 0.95 Å from its sites. A learned potential took the relaxation's first steps, and DFT finished it.", "The formation energy is relative to fcc Al, hcp Tb (taken without spin, though weak 5d moments would lower that metal by about 20 meV per atom in r²SCAN with 4f frozen) and α-rhombohedral B.", "Another structure of this formula, one built by analogy with a form of HoAlB₄, in space group Pbam, lies 268 meV per atom below the crystal. That structure has a formation energy of −0.546 eV per atom and 10.3 Å³ per atom, and is listed with 24 atoms in its primitive cell. On its own mesh of k-points, that structure's gap is zero in r²SCAN."]}, "run_times": {"this_property": ["Our DFT code, r²SCAN single point, 3 runs (3 atoms): from 3 s (1,584 k-points, spin-polarised, light settings) to 5 s (448 k-points, spin-polarised) on 4 vCPUs (Intel Xeon), summing to 12 s.", "Our DFT code, r²SCAN relaxation, 2 runs (3 atoms): 5 s (1,764 k-points, 5 steps) and 16 s (9,680 k-points, 7 steps) on 4 vCPUs.", "Our DFT code, r²SCAN single point with band energies (3 atoms, 2,028 k-points, bands at 580 k-points): 11 s on 4 vCPUs (AMD EPYC 7R43).", "The learned potential PET-OMat, first guess at the structure, which DFT may not use (3 atoms): 11 s on 4 vCPUs (AMD EPYC).", "Our DFT code, r²SCAN single point, 7 runs (3 atoms): from 4 s (1,089 k-points, light settings) to 55 s (3,000 k-points) on 4 vCPUs, summing to 1.7 min.", "Our DFT code, r²SCAN single point (60 atoms, 150 k-points): 1.9 min on 16 vCPUs (Intel Xeon).", "Our DFT code, r²SCAN relaxation, 4 runs (3 atoms): from 5 s (448 k-points, 2 steps) to 46 s (6,800 k-points, 6 steps) on 4 vCPUs (Intel Xeon), summing to 64 s.", "Our DFT code, r²SCAN relaxation (60 atoms, 4×4×4 k-mesh, 6 steps): 1.9 min on 16 vCPUs (Intel Xeon).", "Our DFT code, r²SCAN single point with band energies (3 atoms, 1,440 k-points, bands at 414 k-points): 8 s on 4 vCPUs (Intel Xeon).", "The learned potential PET-OMat, relaxations of the shaken end members, with the choice of their supercell (60 atoms): 34 s on 4 vCPUs (AMD EPYC).", "icet and the learned potential PET-OMat, search for a special quasirandom structure, and its relaxation to start DFT from (60 atoms): 39 s on 4 vCPUs (AMD EPYC).", "Our DFT code, r²SCAN relaxation, unconverged (60 atoms, 4×4×4 k-mesh, 6 steps): 99 s on 16 vCPUs (AMD EPYC).", "Together these used 1.8 vCPU-hours.", "Its runs, timed or not, include those on its pure end members."]}}